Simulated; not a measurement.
{"step": "SiH2I2* → SiH2I* + I*", "covered_by": "I*, 13 in the cell, or 8.3 a nm²", "face": "IrSi(011)", "about": "Part of a network of reactions for the thermal atomic layer deposition of IrSi on itself. The slab was cut from the crystal at rev-vdW-DF2's lattice (a = 5.556, b = 3.295, c = 6.265 Å), and is 7.4 Å thick, with its lowest 50% of atoms held and Si outermost. In rev-vdW-DF2 it had the lowest surface energy, by only 1 to 3%, of 38 endings of 9 low-index faces that aren't polar, each in its smallest cell, at chemical potentials midway between those of the film's equilibria with its two neighbouring solids. In rev-vdW-DF2's tests of this slab with Cl, CO and an adatom, a finer k-mesh than the energies' moved an energy of adsorption by up to 0.03 eV (1.6%), and more held layers by 0.07 eV (4.1%), where the percentages are of those energies' mean size.", "method": "Plane-wave PAW DFT in our DFT code. rev-vdW-DF2 made the structures and vibrations, from starts that learned potentials proposed, and r²SCAN+rVV10, optB88-vdW and RPBE are single points on those structures. optB88-vdW is close kin to rev-vdW-DF2, so their agreement shows little. RPBE has no dispersion, so it binds large fragments too weakly, to the slab and to each other. A star marks what is adsorbed. Energies are electronic, with no zero-point energy unless they say so. PET-MAD ran with D3 dispersion. The slab is Ir48Si48, with its lowest 48 atoms held, in a cell of 1.57 nm² by 27.5 Å, with a dipole correction. Its k-mesh is 2×2 shifted for structures and 2×2 shifted for energies, which are extrapolated from a Gaussian smearing of 0.2 eV. Each energy had a search for lower electronic states. rev-vdW-DF2's also tested for a magnet, and the other methods have spin only where it found one. In a bond or a structure the slab's atoms are marked (s) and the layer's (l), and z is from the slab's highest atom under the layer alone. Atoms count as bonded within 1.22 times the sum of their covalent radii plus 0.1 Å, and hollows of different stacking aren't told apart. Wavenumbers are with the slab held still, so by the reduced mass the stretch of a bond to one of its atoms is too low, by up to about half where that atom is much the lighter. The layer is held still too, so the stretch of a heavy atom's bond to one of its light atoms can be several times too low. The layer's copies are spectators, and whatever the equation names is added to them. Every structure has that same count, which stay whole on the slab but are arranged anew, and its energy is taken against the layer alone, as its own search arranged it, which needn't be the lowest way. What is added can squeeze the spectators into the rest of a small cell, which can cost more than on a wide face at this coverage. Only a metal atom that is added, bare or in a complex, may bond to spectators, and not if one of its ligands is their like. Any other bond to one counts as another species, and so as another step. Whether such a layer would form, or last at a process's temperature, isn't tested here. Each reactant and product is at its lowest found, in a cell of its own with the whole layer. But SiH2I2* was sought by landing the free molecule, so a lower form may lie behind a barrier. A path may pass through such a form, and the values still count from the given one.", "the_layer_alone_in_rev-vdW-DF2": {"copies_by_their_bonds": {"I to 1 Si": 6, "I to 2 Ir and 1 Si": 5, "I to 2 Ir": 2}}, "search": "The learned potential PET-MAD began 36 scans and 80 guesses with the bonds half made, tried tops in 64 further arrangements of the spectators, and refined the lowest.", "known_errors": ["Against 15 barriers of small molecules on Ru, Rh, Ir and NiAl, derived from measurements (three are those of functionals that match molecular beams, one of them RPBE), the mean absolute error was 0.41 eV (46% of the mean size) in rev-vdW-DF2, 0.50 (55%) in r²SCAN+rVV10, 0.35 (39%) in optB88-vdW and 0.16 (18%) in RPBE. On average rev-vdW-DF2 put the 7 from the gas 0.56 eV (77%) too low, the 5 splittings on the surface 0.29 eV (31%) too low and the 3 recombinations 0.28 eV (22%) too high. In rev-vdW-DF2, 29 differences between them of over 0.2 eV (0.87 on average) were 58% off, and 86% had the right sign. So rev-vdW-DF2 missed our pass mark (0.2 eV and 25%, with differences under 50% off and 85% right in sign). RPBE met it. Trends between faces are barely tested. No measured case had a halogen, a precursor or a large ligand, or was on Mo or a silicide.", "That check is of clean faces. Among spectators only two values were checked, water's binding among O on Ru and CO's barrier to burning among O on Rh (with 0.44 of a layer, against the measured 0.5), and the mean absolute error was 0.18 eV (20% of the mean size) in rev-vdW-DF2, 0.33 (37%) in r²SCAN+rVV10, 0.18 (21%) in optB88-vdW and 0.27 (30%) in RPBE. These are too few for a pass.", "A lower arrangement may exist. A fragment that is no step's reactant has seldom had such a start.", "Of 161 random states and tops on covered faces, a search twice as long from another seed found one lower by over 0.1 eV for 29 (18%), by 1.12 eV at most, and only a higher one for 25. It found one for 1 of the 2 that had none.", "In 14 random cases with no spin in the narrower cells, VASP's r²SCAN+rVV10 gave the saddles' heights over their two ends within 0.008 eV of this program's on average (1.0% of their mean size), and 0.04 eV at worst."], "outcome": "Its barrier is unknown, which doesn't show that the step is slow. The search with the potential found no path from these reactants to these products. That may mean that the layer leaves it no room or reacts with it, or only that the search failed.", "reaction_energy_eV": {"covered": {"rev-vdW-DF2": 0.99, "r²SCAN+rVV10": 1.12, "optB88-vdW": 1.56, "RPBE": 2.56, "range": "1.57 eV, 101% of their mean size (0.57 eV without RPBE)", "signs": "agree"}, "clean": {"rev-vdW-DF2": -1.94, "r²SCAN+rVV10": -2.22, "optB88-vdW": -1.77, "RPBE": -1.88}}, "notes": ["SiH2I2* is bound differently on the clean face (I to 1 Si), so the two faces' values are of unlike states."], "doubts": ["Some of these results are doubtful; see the notes after them."], "notes_on_the_results": {"doubts": ["In rev-vdW-DF2 1 of 5 starts of SiH2I2* on the clean face didn't stay as they were. The lowest of those became SiHI2* + H*, 1.28 eV below the given state, which may be short-lived.", "On PET-MAD 29 of 112 starts of SiH2I2* on the clean face broke up, so it may split as it lands. Its state is only the lowest that stayed whole.", "In rev-vdW-DF2 2 of 4 starts of SiH2I* didn't stay as they were. The lowest of those became SiH* + H* + I*, 0.22 eV below the given state, which may be short-lived.", "In rev-vdW-DF2 1 of 4 starts of SiH2I* on the clean face didn't stay as they were. The lowest of those became SiH2* + I*, 0.14 eV below the given state, which may be short-lived."]}, "run_times": ["a search for a fragment's layers with the learned potential PET-MAD (116 atoms): 2,342 s on 16 vCPUs (AMD EPYC).", "anneals by molecular dynamics, and relaxations with a learned potential, and not DFT (109 atoms): 118 s on one shared H100.", "relaxations with a learned potential, and not DFT (109 atoms): 2 s on one shared H100.", "rev-vdW-DF2 relaxation of a slab in our DFT code, 4 runs (109 atoms): 211 to 258 s each on 16 vCPUs (AMD EPYC).", "rev-vdW-DF2 single point on a slab in our DFT code, with a search for lower electronic states (109 atoms): 500 s on 16 vCPUs (AMD EPYC).", "a search for a fragment's poses with the learned potential PET-MAD (101 atoms): 644 s on 16 vCPUs (AMD EPYC).", "a search for a step's saddles with the learned potential PET-MAD, 2 runs (101 to 114 atoms): 1,953 to 2,157 s each on 16 vCPUs (AMD EPYC, Intel Xeon).", "a search for a fragment's poses among spectators with the learned potential PET-MAD (114 atoms): 569 s on 16 vCPUs (Intel Xeon)."]}